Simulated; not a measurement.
{"formula": "La2Rh3ZnSb4", "space_group": "P-4m2", "property": "optical response and colour of a metal", "method": {"name": "r²SCAN", "program": "dft", "known_error": "In our tests on 21 metals, its reflectance near 633 nm missed the measured one by 4 percentage points in the median, but by 19 to 28 in copper, TiN and AuAl₂, and in an earlier test by 38 in VN."}, "notes": ["The spectrum is that of independent particles, without local fields or spin–orbit coupling. The free electrons' damping isn't calculated, but taken as 0.1 eV. The transitions between bands are smeared by 0.1 eV, and their lifetimes, which would smooth peaks and dips, are left out.", "A reflectance is a flat surface's at normal incidence, and the colour is that of its mirror reflection in daylight. They and ε are means over polarisations. The film is free-standing and has that mean ε, and the sunlight is AM1.5G. The sphere is far smaller than the wavelength, and a value for a range is a mean over photon energy.", "r²SCAN misplaces the f levels of La, so the transitions from or to them are unreliable.", "The lowest plasmon is taken as the first energy at which ε₁ rises through zero with an ε₂ under 2, or under 5 if that zero is sharp. The strongest peak of energy loss can lie far higher. Over 8 eV ε₁ often grazes zero, so the plasmon can be many eV wide, and another zero could have counted. Its energy hasn't been tested against measurement."], "structure": {"cell": {"a": 4.578, "c": 10.569}, "sites": [["La", "2g", 0, 0.5, 0.251], ["Rh", "1a", 0, 0, 0], ["Rh", "2g", 0, 0.5, 0.619], ["Zn", "1b", 0.5, 0.5, 0], ["Sb", "1c", 0.5, 0.5, 0.5], ["Sb", "1d", 0, 0, 0.5], ["Sb", "2g", 0, 0.5, 0.8648]], "relaxed_in": "r²SCAN", "starting_structure": "a calculated one from the Alexandria database"}, "values": {"unscreened_plasma_energy_of_free_electrons_eV": 3.93, "least_unscreened_plasma_energy_over_polarisations_eV": 2.56, "polarisation_of_plasmon_and_onset": "across c", "lowest_plasmon_eV": 14.85, "interband_onset_eV": null, "reflectance_percent": {"450 nm": 45, "550 nm": 44, "633 nm": 45, "650 nm": 45}, "permittivity_at_633_nm": {"ε1": 3.5, "ε2": 14}, "interband_ε2": {"0.5 eV": 35, "0.75 eV": 30, "1 eV": 22, "1.25 eV": 19, "1.5 eV": 15, "2 eV": 14, "3 eV": 12, "5 eV": 8.4}, "colour_CIELAB": {"L*": 73, "a*": 0, "b*": 0, "C*": 0}, "sunlight_absorbed_by_an_opaque_piece_percent": 48, "daylight_through_a_10_nm_film_percent": 31, "width_of_hyperbolic_range_eV": 0.0, "absorption_of_a_small_sphere_in_water_um2_per_um3": {"400 to 700 nm": 16, "700 to 1350 nm": 7.7}, "mean_interband_ε2_from_800_to_2500_nm": 23}, "ground_state": {"method": "r²SCAN", "program": "dft", "energy_above_hull_meV_per_atom": 69, "magnetic_order": "none"}, "notes_on_the_results": {"notes": ["The free electrons' plasma energy is 3.93 eV (4.5 across c and 2.6 along c). The plasmon is given for light polarised across c, where the crystal conducts best. That polarisation's ε₁ first rises through zero at 1.55 eV, but with an ε₂ of 13 that is too damped to count as a plasmon. The lowest zero that is sharp, or has little loss, is the plasmon at 14.85 eV.", "For light polarised across c, the ε₂ of the transitions between bands is already over 1 at 0.3 eV, the lowest energy that is looked at, so no onset is given. A clear window, in which it stays under 1 just above the plasmon, is looked for only where the plasmon lies under 5 eV.", "The absorption of a small sphere of it in water has no strong, clear peak between 0.5 and 5 eV, but rises to 51 μm² per μm³ by 5 eV. The sphere's plasmon needs ε₁ near −3.5 and a small ε₂.", "From 0.94 eV to 1.55 eV, ε₁ is negative for one polarisation and positive for another, and that is the widest of several such stretches. But to count as hyperbolic it has to be larger in size than ε₂ in both, and no such range is 0.05 eV wide. Within that stretch it comes nearest at 1.40 eV, where ε is −3.5 + 15i across c and 3.8 + 20i along c."]}, "run_times": {"this_property": ["r²SCAN single point with independent-particle optics (10 atoms, 256 k-points, 128-point k-mesh for the optics, 176 bands, k·p interpolation between the k-points): 2.2 min on 4 vCPUs (AMD EPYC)."]}}